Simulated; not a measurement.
{"formula": "Rb2TeBr6", "space_group": "Fm-3m", "property": "band gap", "method": {"name": "HSE06, without phonons or spin–orbit coupling, but for the values that name the coupling", "program": "dft", "known_error": "In our tests on 150 semiconductors to which it gave 1 to 4 eV, HSE06 missed the measured gap by 0.3 eV on average, and was up to about 1 eV too narrow in ionic ones."}, "notes": ["The change that spin–orbit coupling makes to the gap is from HSE06 made self-consistent with it.", "In our tests on 16 gaps under 4 eV, HSE06 with the coupling was 0.2 eV narrower than measured on average, and it can be 1 eV narrower in an ionic crystal."], "values": {"band_gap_eV": 2.42, "gap_type": "indirect", "valence_top_at": "W", "conduction_bottom_at": "L", "least_direct_gap_eV": 2.76, "least_direct_gap_at": "L", "band_gap_with_spin_orbit_eV": 2.33, "least_direct_gap_with_spin_orbit_eV": 2.64}, "measured": ["The measured optical gap is 2.07 eV, at room temperature, by optical absorption, on precipitated crystals, taken here to be of the form with space group Fm-3m (Mukherjee et al., arXiv:2511.02311, 2025).", "A measured optical gap includes the effect of vibrations, which usually narrow it, by as much as 1 eV in the widest gaps. The exciton's binding lowers it too, and only some calculations include that. It can lie above a calculated one where the gap is indirect or forbidden, or where it is read from a Tauc plot, which depends on the kind of transition that is assumed.", "Measured: optical gap 2.07 eV (powder, UV-visible absorption edge).", "Measured: optical gap 2.0 eV (300 K, diffuse reflectance)."], "structure": {"cell": {"a": 10.701}, "sites": [["Rb", "8c", 0.25, 0.25, 0.25], ["Te", "4a", 0, 0, 0], ["Br", "24e", 0.2528, 0, 0]], "relaxed_in": "r²SCAN+rVV10", "starting_structure": "a calculated one from the Materials Project"}, "ground_state": {"method": "r²SCAN+rVV10", "program": "dft", "energy_above_hull_meV_per_atom": 0, "band_gap_eV": 2.01, "band_gap_with_spin_orbit_eV": 1.93, "magnetic_order": "none"}, "run_times": {"this_property": ["HSE06 single point with band energies, 2 runs (9 atoms): 11 s (16 k-points, bands at 2 k-points) and 16 s (3×3×3 k-mesh, bands at 3 k-points) on 16 vCPUs (AMD EPYC).", "HSE06+SOC single point with band energies (9 atoms, 16 k-points, bands at 2 k-points): 65 s on 16 vCPUs (AMD EPYC).", "Together these used 25 vCPU-minutes."]}}